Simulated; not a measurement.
{"material": "amorphous Sn₇₂Hf₂₈ oxide", "family": "amorphous oxide semiconductors", "design": {"base": "Sn", "second": "Hf", "second_percent": 28, "third": null, "third_percent": 0, "fourth": null, "fourth_percent": 0}, "nominal_atomic_percent": {"Hf": 9.33, "O": 66.67, "Sn": 24.0}, "method": "One cell of this glass, which learned potentials quenched from the melt and DFT then relaxed. One cell's values scatter about the glass's. Springs kept the hot anions from pairing. So fast a quench leaves more disorder than a real glass has, and the composition may really crystallise or unmix. VASP then calculated the cells in r²SCAN+rVV10 at one k-point, without spin. A cell counts as relaxed if no force is over 0.15 eV/Å. A learned potential proposes how the ions follow a strain or a field, and directions in which it slides are pinned. That can leave one cell's modulus a fifth too high. The moduli are Voigt's averages, an upper bound. Neighbours are counted within 1.32 times the cation's usual distance to its three nearest anions, and their means are over the cations. The mean bond length averages each kind of bond's median. The formation energy is from the elements' crystals and molecules, whose runs had their own cutoff and k-meshes, with no correction. The electrons' responses are plain r²SCAN's. ε∞ is from our DFT code, by perturbation theory on a 3×3×3 mesh, with the cells as VASP had relaxed them. The ions' part of κ is VASP's, with Born charges from a finite field at one k-point. The spectrum is VASP's, of independent electrons on a 3×3×3 mesh, with the empty bands raised by HSE06's shift. Tauc's line is fitted where α is 30,000 to 200,000 per cm, and no gap is given where it ends well below the cells' lowest transitions. The index is at 633 nm, from our DFT code's ε∞, with that spectrum's dispersion.", "check_against_measurements": {"summary": "Against measurements on dense films and bulk glasses of oxides and oxynitrides, this method's mean error, and its root-mean-square error in a change, were: density 1% low and 5% (45 cases); Young's modulus 18% low and 21% (29 cases); index 1% high and 3% (34 cases); dielectric constant κ 3% low and 37% (76 cases); Tauc gap 13% low and 23% (31 cases, and 1 with no value). Over amorphous materials of all sorts, they were 1% high and 2% for 50 bond lengths, and 1% high and 13% for 53 coordination numbers. No formation energy or thermal conductivity was compared. Those cases had ε∞ from VASP's finite field at one k-point, so the index and κ with our DFT code's ε∞ haven't been compared with measurements.", "properties": {"density": {"bar": "met", "least_change_taken_as_resolved": "12%"}, "Young's modulus": {"bar": "missed, with an error in a change of 21% (23% among films), against a bar of 11% and 64% for predicting no change", "least_change_taken_as_resolved": "26%"}, "refractive index": {"bar": "missed, with an error in a change of 4.1% among films, against a bar of 3.5% and 19% for predicting no change", "least_change_taken_as_resolved": "7%"}, "dielectric constant κ": {"bar": "missed, with an error in a change of 37% (45% among films), against a bar of 15% and 90% for predicting no change", "least_change_taken_as_resolved": "57%"}, "mean bond length": {"bar": "missed, with an error in a change of 2.7% among films, against a bar of 2% and 22% for predicting no change", "least_change_taken_as_resolved": "4%"}, "mean coordination number": {"bar": "missed, with an error in a change of 13% (15% among films), against a bar of 10% and 69% for predicting no change", "least_change_taken_as_resolved": "17%"}}}, "atoms_in_the_cell": {"Hf": 9, "O": 66, "Sn": 24}, "density_g_per_cm3": 7.492, "youngs_modulus_gpa": 128.624, "mean_coordination": 6.061, "mean_bond_length_angstrom": 2.079, "formation_energy_ev_per_atom": -2.26, "static_dielectric_constant": 18.912, "refractive_index": 2.133, "bulk_modulus_gpa": 128.68, "shear_modulus_gpa": 48.231, "electronic_dielectric_constant": 4.378, "hse06_gap_between_levels_at_gamma_ev": 3.068, "failures": [], "structure_from_the_learned_potential": {"cubic_cell_side_angstrom": 10.734, "positions_angstrom": {"Hf": [[3.718, 4.609, 2.504], [9.395, 8.236, 10.018], [4.836, 8.01, 2.869], [1.609, 6.539, 9.977], [8.449, 9.136, 2.731], [0.274, 0.761, 1.833], [1.36, 3.378, 4.312], [9.519, 0.982, 5.06], [6.209, 10.7, 7.079]], "O": [[5.352, 0.767, 5.487], [6.695, 8.571, 3.543], [8.665, 5.607, 5.735], [10.704, 6.958, 0.284], [2.149, 0.445, 0.899], [9.058, 6.827, 8.602], [7.152, 2.642, 0.247], [4.195, 9.209, 9.676], [9.277, 4.114, 8.541], [8.994, 8.255, 4.486], [1.987, 3.151, 8.544], [5.475, 4.993, 1.309], [2.247, 8.377, 4.452], [5.2, 4.41, 4.029], [4.995, 0.641, 0.31], [5.525, 1.422, 2.79], [8.527, 7.734, 1.227], [3.177, 9.811, 6.663], [7.36, 8.37, 9.692], [0.636, 6.838, 3.147], [6.258, 5.791, 6.696], [8.948, 2.868, 5.619], [4.279, 3.382, 6.276], [5.782, 7.752, 1.081], [2.07, 1.664, 5.788], [2.972, 5.192, 10.714], [1.933, 10.674, 3.246], [7.284, 2.837, 3.617], [2.194, 8.255, 0.747], [6.719, 0.023, 9.136], [10.226, 4.278, 3.452], [7.755, 7.988, 6.709], [0.005, 9.962, 10.534], [9.323, 1.947, 1.535], [7.568, 5.911, 3.294], [0.116, 7.335, 6.38], [0.071, 10.157, 5.444], [4.7, 6.666, 8.808], [6.768, 2.123, 7.63], [3.292, 2.527, 3.57], [10.5, 9.592, 2.332], [2.786, 5.048, 4.503], [8.156, 10.655, 6.231], [4.689, 3.391, 9.257], [10.281, 1.405, 7.132], [0.452, 1.949, 10.702], [0.971, 5.699, 8.431], [0.213, 1.749, 3.716], [0.41, 4.45, 0.087], [3.511, 2.861, 1.053], [1.656, 4.203, 2.404], [3.502, 6.579, 2.494], [1.972, 8.202, 8.867], [8.51, 0.346, 3.441], [9.827, 9.44, 8.285], [8.817, 4.842, 1.116], [1.884, 0.397, 8.72], [3.09, 6.663, 6.56], [4.083, 9.708, 2.388], [4.585, 0.933, 8.148], [6.875, 5.68, 9.898], [7.391, 10.3, 1.254], [5.179, 7.035, 4.707], [0.657, 4.732, 5.802], [8.996, 1.604, 9.411], [5.584, 8.754, 7.383]], "Sn": [[10.103, 5.599, 7.304], [1.563, 8.609, 2.571], [3.159, 2.056, 7.451], [6.784, 7.039, 8.258], [5.979, 9.56, 10.644], [9.332, 3.219, 10.632], [1.527, 6.559, 5.153], [7.206, 6.154, 1.197], [10.64, 0.512, 8.929], [7.387, 1.505, 2.005], [4.499, 5.389, 5.759], [2.045, 3.236, 10.497], [7.224, 7.104, 4.985], [9.507, 8.883, 6.378], [3.771, 0.972, 1.977], [5.202, 2.46, 4.54], [8.66, 2.508, 7.589], [2.33, 9.792, 10.164], [2.054, 10.404, 5.23], [4.926, 5.132, 10.089], [10.715, 5.414, 1.854], [3.705, 8.233, 7.775], [5.878, 1.825, 9.565], [8.441, 4.298, 4.237]]}}, "structure_relaxed_by_dft": {"cubic_cell_side_angstrom": 10.69, "positions_angstrom": {"Hf": [[3.643, 4.636, 2.441], [9.378, 8.187, 10.05], [4.844, 7.991, 2.913], [1.788, 6.739, 9.95], [8.483, 9.069, 2.76], [0.156, 0.682, 1.74], [1.325, 3.362, 4.285], [9.538, 0.961, 5.057], [6.157, 10.639, 7.004]], "O": [[5.341, 0.775, 5.406], [6.708, 8.558, 3.594], [8.677, 5.575, 5.741], [0.101, 6.977, 0.319], [2.033, 0.417, 0.873], [9.035, 6.737, 8.629], [6.966, 2.581, 0.284], [4.403, 8.917, 9.585], [9.23, 4.068, 8.494], [9.006, 8.211, 4.505], [1.939, 3.248, 8.493], [5.408, 4.966, 1.298], [2.262, 8.372, 4.42], [5.15, 4.42, 3.961], [4.644, 0.469, 0.187], [5.434, 1.421, 2.705], [8.527, 7.655, 1.27], [3.318, 9.789, 6.552], [7.367, 8.276, 9.674], [0.66, 6.833, 3.094], [6.269, 5.721, 6.626], [8.934, 2.828, 5.608], [4.27, 3.368, 6.234], [5.791, 7.689, 1.138], [2.034, 1.7, 5.77], [2.953, 5.209, 0.021], [1.997, 0.04, 3.232], [7.217, 2.811, 3.648], [2.22, 8.437, 0.599], [6.655, 10.68, 9.098], [10.183, 4.312, 3.449], [7.809, 7.907, 6.736], [10.19, 10.082, 0.023], [9.234, 2.007, 1.524], [7.518, 5.873, 3.317], [0.159, 7.299, 6.373], [0.131, 10.112, 5.464], [4.679, 6.512, 8.666], [6.693, 2.084, 7.582], [3.252, 2.563, 3.541], [10.552, 9.48, 2.442], [2.751, 5.035, 4.424], [8.122, 10.584, 6.216], [4.619, 3.333, 9.171], [10.228, 1.343, 7.169], [0.398, 1.926, 10.593], [1.011, 5.811, 8.509], [0.186, 1.747, 3.691], [0.286, 4.393, 0.086], [3.438, 2.833, 1.009], [1.614, 4.191, 2.33], [3.42, 6.651, 2.442], [2.102, 8.353, 8.768], [8.546, 0.34, 3.391], [9.913, 9.338, 8.322], [8.728, 4.823, 1.128], [1.878, 0.461, 8.714], [3.051, 6.601, 6.483], [4.028, 9.641, 2.368], [4.49, 0.887, 8.107], [6.841, 5.598, 9.871], [7.286, 10.247, 1.32], [5.155, 7.014, 4.716], [0.682, 4.692, 5.82], [8.854, 1.608, 9.395], [5.628, 8.664, 7.255]], "Sn": [[10.134, 5.563, 7.336], [1.701, 8.567, 2.494], [3.112, 2.12, 7.436], [6.827, 6.926, 8.231], [6.031, 9.46, 10.625], [9.232, 3.232, 10.563], [1.488, 6.54, 5.068], [7.151, 6.104, 1.227], [10.564, 0.494, 9.01], [7.334, 1.5, 2.029], [4.474, 5.351, 5.71], [1.946, 3.278, 10.452], [7.222, 7.072, 5.012], [9.527, 8.843, 6.405], [3.611, 0.978, 2.035], [5.175, 2.474, 4.473], [8.596, 2.448, 7.561], [2.817, 9.99, 10.043], [2.096, 10.388, 5.2], [4.891, 5.056, 10.022], [10.652, 5.419, 1.814], [3.751, 8.142, 7.621], [5.787, 1.763, 9.517], [8.41, 4.275, 4.256]]}}, "run_times": ["r²SCAN response to a field in our DFT code, 4 runs (99 to 102 atoms): 30 to 35 s each on one H100."]}